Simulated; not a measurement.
{"formula": "TaNiPtCu", "space_group": "I-4m2", "property": "relaxed structure and formation energy", "method": {"name": "r²SCAN", "program": "dft", "known_error": "On alloys and other crystals with few anions or none in our tests, it missed measured formation enthalpies by 0.05 eV per atom and volumes by 1.5% on average. Its competing phases and elements may have used any of our builds. Put on one zero, their energies agreed within 0.13 meV per atom in nine of ten, but about one magnetic run in fifty ended in another state."}, "notes": ["A learned potential took the relaxation's first steps, and DFT finished it. No distortion of lower symmetry was looked for, except any that an order of spins or orbitals brings, so the crystal may be unstable against one.", "The values with spin–orbit coupling rest on a further run, with no atom moved. All the others leave it out.", "The hull is built from a list of measured and predicted phases of these elements, in the same method. Most of those were relaxed by a learned potential and then loosely by DFT, which in a few left the potential's cell as it was.", "In our tests the cohesive energies of 22 transition metals missed by 0.4 eV per atom on average, and a compound carries its elements' errors in proportion.", "The states at the Fermi level are averaged over about 0.1 eV.", "The formation energy is relative to bcc Ta, ferromagnetic fcc Ni, fcc Pt and fcc Cu.", "Our list of phases has no other structure of this formula, so none was compared."], "values": {"formation_energy_eV_per_atom": -0.423, "energy_above_hull_meV_per_atom": 22, "cohesive_energy_eV_per_atom": 5.97, "band_gap_eV": 0.0, "states_at_fermi_level_per_eV_per_atom": 0.46, "unenhanced_sommerfeld_coefficient_mJ_per_K2_per_mol_of_atoms": 1.09, "density_g_per_cm3": 15.19, "volume_Å3_per_atom": 13.62, "magnetic_order": "none", "formation_energy_with_spin_orbit_eV_per_atom": -0.425, "band_gap_with_spin_orbit_eV": 0.0, "states_at_fermi_level_with_spin_orbit_per_eV_per_atom": 0.43, "dimensions_of_bonding": 3, "is_polar": false, "nearest_neighbours_Å": {"Ni–Cu": 2.68, "Ta–Ni": 2.68, "Ta–Pt": 2.68}, "neighbours": {"Ta": "4 Ni at 2.68 Å, 4 Pt at 2.68 Å and 4 Cu at 2.68 Å [cuboctahedron]", "Ni": "4 Ta at 2.68 Å, 4 Cu at 2.68 Å and 4 Pt at 2.68 Å [cuboctahedron]", "Pt": "4 Ta at 2.68 Å, 4 Cu at 2.68 Å and 4 Ni at 2.68 Å [cuboctahedron]", "Cu": "4 Ni at 2.68 Å, 4 Pt at 2.68 Å and 4 Ta at 2.68 Å [cuboctahedron]"}, "shortest_distances_of_other_pairs_Å": {"Ta–Ta": 3.79, "Ni–Ni": 3.79, "Pt–Pt": 3.79, "Cu–Cu": 3.79}, "lowest_mixture_of_other_formulas": [{"formula": "TaPt2Cu", "space_group": "Pmmn", "share_of_atoms": 0.467, "formation_energy_eV_per_atom": -0.642, "structure_is_from": "OQMD"}, {"formula": "TaNi3", "space_group": "I4/mmm", "share_of_atoms": 0.333, "formation_energy_eV_per_atom": -0.341, "structure_is_from": "the Materials Project"}, {"formula": "Cu", "share_of_atoms": 0.133}, {"formula": "Ta3Pt", "space_group": "Pm-3n", "share_of_atoms": 0.067, "formation_energy_eV_per_atom": -0.46, "structure_is_by_analogy": true}], "energy_above_that_mixture_meV_per_atom": 22}, "structure": {"cell": {"a": 3.791, "c": 7.579}, "sites": [["Ta", "2a", 0, 0, 0], ["Ni", "2c", 0, 0.5, 0.25], ["Pt", "2d", 0, 0.5, 0.75], ["Cu", "2b", 0, 0, 0.5]], "relaxed_in": "r²SCAN", "before_relaxation": {"source": "a calculated one from the Alexandria database", "space_group": "I-4m2", "cell": {"a": 3.828, "c": 7.643}, "sites": [["Ta", "2a", 0, 0, 0], ["Ni", "2c", 0, 0.5, 0.25], ["Pt", "2d", 0, 0.5, 0.75], ["Cu", "2b", 0, 0, 0.5]]}}, "notes_on_the_results": {"notes": ["No lower state came from starting with parallel or opposed spins."]}, "run_times": {"relaxation_and_ground_state": ["The learned potential PET-OMat, first guess at the structure, which DFT may not use (4 atoms): 7 s on 4 vCPUs (AMD EPYC).", "r²SCAN single point, 8 runs: from 7 s (4 atoms, 147 k-points, spin-polarised) to 34 s (8 atoms, 300 k-points, spin-polarised, light settings) on 4 vCPUs (AMD EPYC), summing to 2.0 min.", "r²SCAN relaxation (4 atoms, 800 k-points, 6 steps): 16 s on 4 vCPUs (AMD EPYC).", "r²SCAN relaxation (4 atoms, 3,888 k-points, 5 steps): 17 s on 16 vCPUs (AMD EPYC).", "r²SCAN single point with band energies (4 atoms, 864 k-points, bands at 301 k-points): 24 s on 4 vCPUs (AMD EPYC).", "r²SCAN single point with density of states (4 atoms, 15×15×15 k-mesh): 27 s on 4 vCPUs (AMD EPYC).", "r²SCAN+SOC single point with density of states (4 atoms, 15×15×15 k-mesh): 25 s on 16 vCPUs (AMD EPYC).", "Together these used 24 vCPU-minutes."]}}